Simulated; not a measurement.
{"formula": "MgZn7O8", "space_group": "P3m1", "property": "point defect", "of": {"defect": "Al on Zn's site", "site": ["Zn", "3d", 0.8332, 0.1668, 0.5005]}, "method": {"name": "r²SCAN supercell at one k-point, searched from several starting structures in PBEsol, relaxed in VASP, given its energies by single points in our DFT code, corrected for its size, and set against HSE06's band edges", "program": "VASP 6.6.1 for the supercells' structures, with our DFT code for their energies, our DFT code for the band edges and the permittivity, and pydefect 0.10.1 for the correction", "known_error": "Twenty donors' levels were 0.15 eV from measured ones on average, but the seven deeper than 0.1 eV were 0.4 off and the worst 1.4; formation energies were 0.5 eV off for Schottky and Frenkel pairs, nearly all in halides, and a like calculation of neutral oxygen vacancies was 0.8 eV off. All those tests but the oxygen vacancies' had VASP's energies for the supercells, and not our DFT code's. The cells weren't relaxed again in our DFT code, which would usually change the energies only slightly."}, "notes": ["The remaining notes are on the crystal's structure and ground state.", "The gap of an oxide of Zn, Cd, In or tetravalent Sn in r²SCAN is often half the real one."], "caution": "Some of these results are doubtful; see the notes after them.", "values": {"host_band_gap_eV": 2.82, "stable_charges": [1, 0], "further_charges_may_be_stable": true, "transition_levels": [{"charges": "+1/0", "above_valence_band_eV": 2.77, "below_conduction_band_eV": 0.04, "kind": "shallow donor"}], "formation_energy_with_fermi_level_at_valence_band_top_eV": {"+1": -2.36, "0": 0.41}, "formation_energy_with_fermi_level_in_mid_gap_eV": -0.95, "growth_for_these_energies": {"favours_the_defect": "most", "chemical_potentials_from_elements_at_0_K_eV": {"Al": -3.59, "Zn": 0.0}, "in_equilibrium_with": ["the phases into which the crystal would decompose, in its place", "elemental Zn", "solid MgO from the Materials Project", "solid ZnAl₂O₄ from the Materials Project"]}}, "structure": {"cell": {"a": 6.478, "c": 5.199}, "sites": [["Mg", "1a", 0, 0, 0], ["Zn", "1b", "1/3", "2/3", 0.4987], ["Zn", "3d", 0.5007, 0.4993, 0.998], ["Zn", "3d", 0.8332, 0.1668, 0.5005], ["O", "1a", 0, 0, 0.3792], ["O", "1b", "1/3", "2/3", 0.8799], ["O", "3d", 0.5001, 0.4999, 0.3796], ["O", "3d", 0.8342, 0.1658, 0.8809]], "relaxed_in": "r²SCAN", "starting_structure": "a calculated one from the Materials Project"}, "ground_state": {"method": "r²SCAN", "program": "our DFT code", "energy_above_hull_meV_per_atom": 12, "magnetic_order": "none"}, "notes_on_the_results": {"notes": ["Charges from +1 to −1 were calculated, in a supercell of 96 atoms whose images lie 10.4 Å apart. There, at one mean-value k-point, away from Γ, VASP relaxed ten defect structures with PBEsol, and then, with r²SCAN, the best at each charge that the defect held. A relaxation stops, often at its first step in the second functional, once it is predicted to gain under 4 meV more in the first or 8 meV in the second, and that gain is counted. One that runs out of steps may have up to 50 meV left. The size correction (after Kumagai and Oba) uses a static permittivity of 8.2 to 9.1 by axis. Of three sites it is on the one that is lowest at a charge of +1, by 0.00 and 0.01 eV in PBEsol. Its other charges were started only there, and on another site its levels may differ.", "Aligned by the mean electrostatic potential, HSE06's valence-band top lies 0.92 eV below r²SCAN's, and its conduction-band bottom 0.36 eV above r²SCAN's, whose gap is 1.54 eV with the supercell's settings. Unless it is said below, a deep level stays put while those edges move, so its depth changes by that edge's shift.", "The formation energies and levels are from single points in our DFT code with r²SCAN, at the same k-point, on the structures that VASP relaxed: the perfect cell's and the defect's at a charge of +1. The elements' energies are our DFT code's too, as the chemical potentials are. The structures, the spins, the orbitals that decide which states count and the band masses are VASP's. So are r²SCAN's own gap and band edges above.", "The level (+1/0) is shallow: no deeper state of its electron was found by a search that began in PBEsol, and a hydrogen-like model with a calculated band mass of 0.23 free-electron masses binds it by roughly 0.044 eV.", "At a charge of +1, it has 4 O at 1.79 Å, where Zn had 4 O at 1.97 Å.", "These energies put the crystal 12 meV per atom above its competing phases of other formulas, which is within the functional's error, so it is taken as level with them, which narrows the chemical potentials' range or fixes them.", "At a charge of −1 the extra electrons spread widely from each of the search's usual starting structures that settled in PBEsol, whose conduction band lies too low. So four distorted starting structures were relaxed again at a k-point where that band lies 1.13 eV higher. None gave a settled structure with those electrons localised in the gap. A DX centre isn't ruled out.", "O₂ is taken as no richer than at 1000 K and 1 bar, and all else is at 0 K. With the Fermi level less than 2.36 eV above the valence-band top its energy is below zero, so it would form until it had pushed the Fermi level back.", "Only the nearest neighbours are listed, so longer bonds may be left out. HSE06 often makes so wide a gap too narrow, by a few tenths of an eV or, in the widest, by over 2 eV, so levels may lie further from one edge or both than is given, and one just inside the true gap may be missed. The edges' error also passes into the formation energies of charged states, and of those with a shallow or localised carrier."]}, "run_times": {"this_property": ["Our DFT code, r²SCAN single point, 3 runs: from 10 s (16 atoms, 60 k-points) to 56 s (96 atoms, 1 k-point, charged cell) on 4 vCPUs (Intel Xeon), summing to 96 s.", "Our DFT code, HSE06 single point (16 atoms, 60 k-points): 25 s on 16 vCPUs (AMD EPYC).", "Our DFT code, r²SCAN single point with band energies (16 atoms, 150 k-points, bands at 4 k-points): 10 s on 4 vCPUs (AMD EPYC).", "Our DFT code, r²SCAN DFPT Γ-point phonons, permittivity and Born charges with their ground state (16 atoms, 150 k-points, further k-points of its own for the field's response): 1.8 min on 16 vCPUs (Intel Xeon).", "pydefect, finite-size charge corrections, 9 runs: 2 to 3 s each on 4 vCPUs (AMD EPYC), summing to 21 s.", "Its runs, timed or not, include those on the perfect crystal, and any on an element, but not those behind its hull of competing phases."]}}